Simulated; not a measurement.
{"formula": "Mg3Rh2Ag", "space_group": "Cmmm", "property": "optical response and colour of a metal", "method": {"name": "r²SCAN", "program": "dft", "known_error": "In our tests on 21 metals, its reflectance near 633 nm missed the measured one by 4 percentage points in the median, but by 19 to 28 in copper, TiN and AuAl₂, and in an earlier test by 38 in VN."}, "notes": ["The spectrum is that of independent particles, without local fields or spin–orbit coupling. The free electrons' damping isn't calculated, but taken as 0.1 eV. The transitions between bands are smeared by 0.1 eV, and their lifetimes, which would smooth peaks and dips, are left out.", "A reflectance is a flat surface's at normal incidence, and the colour is that of its mirror reflection in daylight. They and ε are means over polarisations. The film is free-standing and has that mean ε, and the sunlight is AM1.5G. The sphere is far smaller than the wavelength, and a value for a range is a mean over photon energy.", "The lowest plasmon is taken as the first energy at which ε₁ rises through zero with an ε₂ under 2, or under 5 if that zero is sharp. The strongest peak of energy loss can lie far higher. Over 8 eV ε₁ often grazes zero, so the plasmon can be many eV wide, and another zero could have counted. Its energy hasn't been tested against measurement."], "structure": {"cell": {"a": 4.404, "b": 13.197, "c": 3.213}, "sites": [["Mg", "2a", 0, 0, 0], ["Mg", "4i", 0, 0.3233, 0], ["Rh", "4j", 0, 0.1604, 0.5], ["Ag", "2c", 0.5, 0, 0.5]], "relaxed_in": "r²SCAN", "starting_structure": "a calculated one from the Alexandria database"}, "values": {"unscreened_plasma_energy_of_free_electrons_eV": 4.84, "least_unscreened_plasma_energy_over_polarisations_eV": 4.14, "polarisation_of_plasmon_and_onset": "along b", "lowest_plasmon_eV": 13.92, "interband_onset_eV": null, "reflectance_percent": {"450 nm": 50, "550 nm": 60, "633 nm": 63, "650 nm": 64}, "permittivity_at_633_nm": {"ε1": -7.9, "ε2": 16}, "interband_ε2": {"0.5 eV": 39, "0.75 eV": 46, "1 eV": 39, "1.25 eV": 31, "1.5 eV": 24, "2 eV": 15, "3 eV": 9.3, "5 eV": 3.6}, "plasmonic_quality_−ε1/ε2_at_633_nm": 0.5, "colour_CIELAB": {"L*": 82, "a*": -1, "b*": 9, "C*": 9}, "sunlight_absorbed_by_an_opaque_piece_percent": 37, "daylight_through_a_10_nm_film_percent": 30, "width_of_hyperbolic_range_eV": 0.0, "absorption_of_a_small_sphere_in_water_um2_per_um3": {"400 to 700 nm": 23, "700 to 1350 nm": 4.6}, "mean_interband_ε2_from_800_to_2500_nm": 36}, "ground_state": {"method": "r²SCAN", "program": "dft", "energy_above_hull_meV_per_atom": 0, "magnetic_order": "none"}, "notes_on_the_results": {"notes": ["The free electrons' plasma energy is 4.84 eV (5.1 along a, 5.2 along b and 4.1 along c). The plasmon is given for light polarised along b, where the crystal conducts best. That polarisation's ε₁ first rises through zero at 3.51 eV, but with an ε₂ of 7.9 that is too damped to count as a plasmon. The lowest zero that is sharp, or has little loss, is the plasmon at 13.92 eV.", "Up to 8 eV, the mean ε₂ of the transitions between bands has local peaks of 47 at 0.8 eV and 12 at 3.7 eV. For light polarised along b, the ε₂ of the transitions between bands is already over 1 at 0.3 eV, the lowest energy that is looked at, so no onset is given. A clear window, in which it stays under 1 just above the plasmon, is looked for only where the plasmon lies under 5 eV.", "At 633 nm, by axis, ε is −10 + 14i along a, −11 + 14i along b and −2.0 + 19i along c. Depending on the polarisation, it reflects 66% along a, 68% along b and 55% along c, a contrast of 13 points.", "Between 0.5 and 5 eV, a small sphere of it in water absorbs with its most prominent peak at 3.28 eV, where its cross-section for each volume is 38 μm² per μm³ and ε is −0.14 + 7.3i for the polarisation that absorbs most. By 5 eV that cross-section has risen further, to 138. The sphere's plasmon needs ε₁ near −3.5 and a small ε₂.", "From 3.30 eV to 3.72 eV, ε₁ is negative for one polarisation and positive for another, and that is the widest of several such stretches. But to count as hyperbolic it has to be larger in size than ε₂ in both, and no such range is 0.05 eV wide. Within that stretch it comes nearest at 3.60 eV, where ε is 2.8 + 11i along a, 1.4 + 9.2i along b and −4.1 + 10i along c."]}, "run_times": {"this_property": ["r²SCAN single point with independent-particle optics (6 atoms, 640 k-points, 39 empty bands): 22 min on 4 vCPUs (AMD EPYC)."]}}